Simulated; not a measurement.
{"title": "Cl₂ breaking the Si–Ge back bond of (*Ge)₂SiCl₂, on Si(100)-(2×1), with one Cl on each dimer atom (after 1 Cl₂)", "sort": "cleavage of a back bond", "process": "chemical etching, by neutral molecules or atoms in a vacuum, with no ions, light or solvent", "equation": "(*Ge)₂SiCl₂ + Cl₂(g) → (*Ge)SiCl₃ + *GeCl", "notation": "A star marks an atom that is bound to the rest of the solid, a dot a dangling bond, and (g) one molecule or atom in the gas.", "surface": "Si(100)-(2×1), with one Cl on each dimer atom. Ge took the place of three of the Si atoms that bind the reacting atom to the solid. The surface had already been through (*Ge)₂(*GeCl)SiCl + Cl₂(g) → (*Ge)₂SiCl₂ + *GeCl₂. Each earlier step gave the lowest such product that a search found, whatever its barrier.", "molecules": ["Cl₂, chlorine"], "series": [{"series": "A molecule breaks one of a surface atom's bonds (the proton's relay: none; the surface: Si(100)-(2×1), with one Cl on each dimer atom; the site: 1; the bond: to *Ge (a back bond); the atom's end groups: Cl₂; the atom's bonds to the solid: 2; the earlier steps: 1 × Cl₂; the atom's replaced neighbours: 3 Ge)", "what_changes": "the etchant", "here": "Cl₂"}, {"series": "A molecule breaks one of a surface atom's bonds (the etchant: Cl₂; the proton's relay: none; the surface: Si(100)-(2×1), with one Cl on each dimer atom; the site: 1; the atom's end groups: Cl₂; the atom's bonds to the solid: 2; the earlier steps: 1 × Cl₂; the kind of bond: one to the solid)", "what_changes": "the atom's replaced neighbours, and where an atom has unlike bonds the one that breaks", "here": "3 Ge, bond to *Ge (a back bond)"}, {"series": "A molecule breaks one of a surface atom's bonds (the etchant: Cl₂; the proton's relay: none; the surface: Si(100)-(2×1), with one Cl on each dimer atom; the site: 1; the atom's end groups at first: Cl; the atom's replaced neighbours: 3 Ge; the kind of bond: one to the solid; the earlier steps' gas: Cl₂)", "what_changes": "the number of earlier steps on that atom, and where an atom has unlike bonds the one that breaks", "here": "1, (*Ge)₂SiCl₂, bond to *Ge (a back bond)"}, {"series": "A molecule breaks one of a surface atom's bonds (the etchant: X₂; the proton's relay: none; the surface: Si(100)-(2×1), with one X on each dimer atom; the site: 1; the bond: to *Ge (a back bond); the atom's end groups: X₂; the atom's bonds to the solid: 2; the earlier steps: 1 × X₂; the atom's replaced neighbours: 3 Ge)", "what_changes": "the halogen X", "here": "Cl"}], "method": {"slab": "The slab was cut from the bulk crystal, with 7 atomic layers and an H-capped back. The lowest 2 layers and their H are held. For this record DFT relaxed all but the 32 held atoms of the slab's 82 (Ge₃Si₅₃H₁₆Cl₁₀), in a periodic cell of 10.87 by 10.87 Å at 90° (1.18 nm²) that is 30 Å high.", "dft": "Plane-wave PAW DFT, with a cutoff of 510 eV (around which the plane waves fade out), a 2×2 mesh of k-points shifted from Γ by 0.5 and 0.5 of a step, Gaussian smearing of 0.01 eV and a dipole correction. Each gas is one molecule in a box, at the same cutoff. Structures were converged on r²SCAN+rVV10's own forces, to 0.03 eV/Å unless a doubt says otherwise, by our optimiser, in which a learned potential only chooses the next point. Each energy is then a single point with a search for lower electronic states, magnetic ones included. The values in HSE06-D3(BJ), rev-vdW-DF2, RPBE and ωB97M-V are such single points on r²SCAN+rVV10's structures, and not those methods' own minima or saddles. RPBE has no dispersion term, so can put a state that dispersion binds, as it does a large adsorbed molecule, far too high.", "search": "Paths were searched with the potential PET-MAD (PET-MAD-S 1.6, learned from r²SCAN without spin), with D3(BJ) added. From 2 choices of reacting atoms it relaxed 100 poses with the bonds half made, tried to climb from 6 of them to saddles, and drove the bonds from 26 other starts, and found 6 paths, repeats included. One of the lowest paths was then tried in DFT. Each saddle has a negative curvature in DFT, and was followed down on both sides. A lower path, or another reaction altogether, may exist. Any barrier between the gas and the path's start wasn't searched for in DFT. Beside those counts, a second search from 26 new starts, with another learned potential, offered DFT no further path. Paths that begin after some other reaction were refused. That was so for 4 of the first search's tries, so another reaction may come first. The lowest product was also sought by a second search, from new starts.", "zero_point_terms": "They are harmonic, from the vibrations of 10 atoms at and around the reacting bonds, with all the others held.", "warnings": "The optimiser's points go through the program's interface for dynamics, which can warn of a trajectory's energy whenever the search jumps to an unrelated structure. A real change of electronic state at a given structure shows against its single point, and is then listed as a doubt."}, "known_errors": ["Where 17 saddles from the same search were set against experiments, mostly for small molecules on silicon and metals, r²SCAN+rVV10's energy from the gas was off by 0.38 eV on average (70% of their mean size), and too low in 16. Against seven measured activation energies of eliminations from silanes, halodisilanes and germanes in the gas, r²SCAN+rVV10 with zero-point terms was off by 0.18 eV on average (8%), and missed our mark on the changes between like reactions (0.28 eV off, or about 100% of their mean size). On those molecules ωB97M-V (7%) and CCSD(T) (5%) met our marks. The highest step of one atom's removal didn't predict the measured activation energies of eight whole etches of Si and SiO₂, and missed our mark. Three of those, all by halogens or their atoms, had a stage for which no path to a stable product was found, and the other five were off by 0.8 eV on average (about 80%).", "In a random 44 steps with a whole barrier, a harder search from another seed moved that by a mean 0.04 eV (3%), and lowered no highest saddle by over 0.05 eV, but in two it found only a barrier 0.3 or 0.5 eV (5 or 48%) higher. Of eight with a partial or stray path, it lowered one by 1.05 eV (75% of those barriers' mean). Of 11 with no barrier, it gave a saddle in one. ", "Energies are electronic ones, extrapolated to no smearing, with no zero-point, thermal or entropy terms and no spin–orbit coupling. They hold for this slab and coverage, and the slab's size wasn't varied for this case.", "A surface that earlier steps prepared may not be in its lowest form. "], "doubts": ["In this step both of the molecule's halves form new bonds. A step in which one atom is taken and the rest escapes as a radical wasn't searched, and may be easier.", "Some of these results are doubtful; see the notes after them."], "reacting_bonds": {"mechanism_searched": "The reacting Si atom gains Cl, and the Ge atom from which it parts gains Cl.", "site_and_mechanism": "directly", "bonds_to_form": ["Si49–Cl83", "Ge48–Cl84"], "bonds_to_break": ["Cl83–Cl84", "Si49–Ge48"]}, "outcome": "One saddle was found on the path.", "values": [{"quantity": "barrier", "definition": "The energy of the saddle less that of the adsorbed complex. The path itself starts 0.06 eV above the latter, and no barrier between those two was calculated.", "eV": {"r²SCAN+rVV10": 0.62, "HSE06-D3(BJ)": 0.67, "rev-vdW-DF2": 0.57, "RPBE": 1.12, "ωB97M-V": 0.71}, "agreement": "The slab's 4 methods with dispersion span 0.14 eV, or 23% of r²SCAN+rVV10's value.", "zero_point_term_to_add_eV": {"r²SCAN+rVV10": 0.0}}, {"quantity": "saddle's energy from the gas", "definition": "The energy of the saddle less that of the reactants apart. It's negative where the saddle lies below the gas's level.", "eV": {"r²SCAN+rVV10": 0.39, "HSE06-D3(BJ)": 0.45, "rev-vdW-DF2": 0.37, "RPBE": 1.29, "ωB97M-V": 0.49}, "agreement": "The slab's 4 methods with dispersion agree on the sign, and span 0.12 eV, or 31% of r²SCAN+rVV10's value. RPBE, without dispersion, has the same sign as r²SCAN+rVV10.", "zero_point_term_to_add_eV": {"r²SCAN+rVV10": 0.01}}, {"quantity": "reverse barrier", "definition": "The energy of the saddle less that of the path's end.", "eV": {"r²SCAN+rVV10": 2.93, "HSE06-D3(BJ)": 2.87, "rev-vdW-DF2": 2.67, "RPBE": 2.59, "ωB97M-V": 3.09}, "agreement": "The slab's 4 methods with dispersion span 0.42 eV, or 14% of r²SCAN+rVV10's value.", "zero_point_term_to_add_eV": {"r²SCAN+rVV10": -0.03}}, {"quantity": "largest rise", "definition": "Each method's own largest rise from one state to a later one, between the reactants and the products, among the states that it calculated. In r²SCAN+rVV10 it's from the adsorbed complex to the saddle.", "eV": {"r²SCAN+rVV10": 0.62, "HSE06-D3(BJ)": 0.67, "rev-vdW-DF2": 0.57, "RPBE": 1.29, "ωB97M-V": 0.71}, "agreement": "The slab's 4 methods with dispersion span 0.14 eV, or 23% of r²SCAN+rVV10's value.", "zero_point_term_to_add_eV": {"r²SCAN+rVV10": 0.0}}, {"quantity": "adsorption energy", "definition": "The energy of the adsorbed complex less that of the reactants apart. It's negative where the gas binds, before it reacts. Only places near the reacting sites were searched.", "eV": {"r²SCAN+rVV10": -0.23, "HSE06-D3(BJ)": -0.22, "rev-vdW-DF2": -0.2, "RPBE": 0.17, "ωB97M-V": -0.22}, "agreement": "The slab's 4 methods with dispersion agree on the sign, and span 0.03 eV, or 13% of r²SCAN+rVV10's value. RPBE, without dispersion, has the opposite sign to r²SCAN+rVV10.", "zero_point_term_to_add_eV": {"r²SCAN+rVV10": 0.02}}, {"quantity": "reaction energy", "definition": "The energy of the path's end less that of the reactants apart. It's negative where the step releases energy. The product is the minimum in which this path ends, and may not be the lowest.", "eV": {"r²SCAN+rVV10": -2.54, "HSE06-D3(BJ)": -2.42, "rev-vdW-DF2": -2.31, "RPBE": -1.3, "ωB97M-V": -2.6}, "agreement": "The slab's 4 methods with dispersion agree on the sign, and span 0.29 eV, or 11% of r²SCAN+rVV10's value. RPBE, without dispersion, has the same sign as r²SCAN+rVV10.", "zero_point_term_to_add_eV": {"r²SCAN+rVV10": 0.04}}], "rate_constants": {"about": "log₁₀ of rates in s⁻¹ over one saddle at one site, by harmonic transition-state theory. Each takes its method's energies, and r²SCAN+rVV10's quantum vibrations of the atoms that the zero-point terms cover, with those under 50 cm⁻¹ raised to that. The spread is that of the methods with dispersion. It isn't the whole error, since tunnelling, other paths, anharmonic motion and the other atoms' entropy are left out. None is given where a barrier is too low for the theory, or from a molecule that the method binds by under 3kT. They haven't been checked against measurements, and aren't rates of growth or etching.", "tables": [{"of": "From the gas over the saddle. It's for a free site and an ideal gas at 1 Torr, and holds while adsorbed molecules mostly desorb again. None is given where they would mostly fill the site.", "rates": [{"celsius": 25, "log10_per_second": {"r²SCAN+rVV10": -5.1, "HSE06-D3(BJ)": -6.1, "rev-vdW-DF2": -4.7, "RPBE": -20.3, "ωB97M-V": -6.8}, "spread_in_decades": 2.1}, {"celsius": 250, "log10_per_second": {"r²SCAN+rVV10": -2.0, "HSE06-D3(BJ)": -2.5, "rev-vdW-DF2": -1.7, "RPBE": -10.6, "ωB97M-V": -2.9}, "spread_in_decades": 1.2}, {"celsius": 600, "log10_per_second": {"r²SCAN+rVV10": -0.1, "HSE06-D3(BJ)": -0.4, "rev-vdW-DF2": 0.0, "RPBE": -5.3, "ωB97M-V": -0.7}, "spread_in_decades": 0.7}]}, {"of": "From the adsorbed complex over the saddle. The molecule can desorb instead, so this doesn't rank gases by how readily they react.", "rates": [{"celsius": 25, "log10_per_second": {"r²SCAN+rVV10": 1.2, "HSE06-D3(BJ)": 0.3, "rev-vdW-DF2": 2.1, "RPBE": null, "ωB97M-V": -0.4}, "spread_in_decades": 2.5}, {"celsius": 250, "log10_per_second": {"r²SCAN+rVV10": 5.7, "HSE06-D3(BJ)": 5.2, "rev-vdW-DF2": 6.2, "RPBE": null, "ωB97M-V": 4.8}, "spread_in_decades": 1.4}]}, {"of": "Backwards from the path's end over the saddle.", "rates": [{"celsius": 25, "log10_per_second": {"r²SCAN+rVV10": -36.0, "HSE06-D3(BJ)": -35.0, "rev-vdW-DF2": -31.6, "RPBE": -30.3, "ωB97M-V": -38.7}, "spread_in_decades": 7.1}, {"celsius": 250, "log10_per_second": {"r²SCAN+rVV10": -14.7, "HSE06-D3(BJ)": -14.2, "rev-vdW-DF2": -12.3, "RPBE": -11.5, "ωB97M-V": -16.3}, "spread_in_decades": 4.0}, {"celsius": 600, "log10_per_second": {"r²SCAN+rVV10": -3.4, "HSE06-D3(BJ)": -3.1, "rev-vdW-DF2": -2.0, "RPBE": -1.5, "ωB97M-V": -4.4}, "spread_in_decades": 2.4}]}]}, "notes": ["A separate search over sites and conformers found no product of this equation alone that lies more than 0.05 eV below this path's."], "states": {"about": "All of these are r²SCAN+rVV10's, unless a key names another method. An atom's number is its place in the cell, and a bonded neighbour is any atom within about 1.3 times the sum of the covalent radii, which at a saddle can be a mere contact. Energies count from the surface before the step, with any arriving gas far away. An imaginary wavenumber is from DFT's curvature along a direction that the optimiser's model gave, so its size is a lower limit. Bader's charges are left out where their basins were doubtful, and on a slab with covalent bonds between like atoms, where their signs can mislead. Löwdin's are on another scale, and are too positive by the electrons that their orbitals miss, as their mean shows. A slab's gap and edges are those of the whole thin slab at its k-points, surface states and underside included, so they aren't the material's own. Those points omit Γ, so they can overstate even the slab's gap, and serve only to compare states. Where a molecule has no bound empty level, its LUMO is a state of its box. The dipole is the whole cell's, and is positive where its positive end is on top.", "in_order": [{"state": "the surface before the step", "is": "a minimum", "lengths_Å": {"Si49–Ge48": 2.46}, "bonded_neighbours_Å": {"Ge48": "Si36 2.39, Si56 2.41, Si49 2.46, Si33 2.47", "Si49": "Cl73 2.03, Cl81 2.12, Ge41 2.38, Ge48 2.46"}, "loewdin_charges_e": {"Ge48": -0.1, "Si49": 0.69, "mean of all atoms": 0.04}, "gap_eV": {"r²SCAN+rVV10": 1.53, "HSE06-D3(BJ)": 1.98}, "band_edges_from_the_vacuum_eV": {"r²SCAN+rVV10": {"highest_filled": -6.2, "lowest_empty": -4.66}, "HSE06-D3(BJ)": {"highest_filled": -6.52, "lowest_empty": -4.54}}, "dipole_e_Å": -0.68}, {"state": "the arriving gas", "is": "a molecule of Cl₂", "lengths_Å": {"Cl83–Cl84": 1.99}, "bonded_neighbours_Å": {"Cl83": "Cl84 1.99", "Cl84": "Cl83 1.99"}, "loewdin_charges_e": {"Cl83": 0.05, "Cl84": 0.05, "mean of all atoms": 0.05}, "homo_lumo_gap_eV": {"r²SCAN+rVV10": 3.47, "HSE06-D3(BJ)": 4.75}}, {"state": "the adsorbed complex", "is": "a minimum off the path, the lowest that was found with the gas whole, which may lie at another site", "energy_eV": -0.23, "lengths_Å": {"Cl83–Cl84": 2.0, "Cl83–Cl74": 3.19, "Cl83–Cl75": 3.5}, "bonded_neighbours_Å": {"Cl74": "Si50 2.07", "Cl75": "Si51 2.05", "Cl83": "Cl84 2.00", "Cl84": "Cl83 2.00"}, "loewdin_charges_e": {"Cl74": -0.19, "Cl75": -0.19, "Cl83": 0.05, "Cl84": 0.03, "mean of all atoms": 0.04}, "gap_eV": {"r²SCAN+rVV10": 1.53, "HSE06-D3(BJ)": 1.98}, "dipole_e_Å": -0.72}, {"state": "the path's start", "is": "a minimum", "energy_eV": -0.17, "lengths_Å": {"Si49–Cl83": 6.17, "Ge48–Cl84": 5.81, "Cl83–Cl84": 1.99, "Si49–Ge48": 2.45}}, {"state": "the saddle", "is": "a saddle", "energy_eV": 0.39, "lengths_Å": {"Si49–Cl83": 4.49, "Ge48–Cl84": 3.05, "Cl83–Cl84": 2.05, "Si49–Ge48": 2.59}, "angles_deg": {"Cl84–Cl83–Si49": 26, "Ge48–Si49–Cl83": 87, "Cl83–Cl84–Ge48": 172, "Si49–Ge48–Cl84": 59}, "imaginary_wavenumber_per_cm": 58, "bonded_neighbours_Å": {"Ge48": "Si56 2.45, Si33 2.48, Si36 2.49, Si49 2.59", "Si49": "Cl73 2.05, Cl81 2.08, Ge41 2.35, Ge48 2.59", "Cl83": "Cl84 2.05", "Cl84": "Cl83 2.05"}, "loewdin_charges_e": {"Ge48": -0.09, "Si49": 0.66, "Cl83": -0.01, "Cl84": 0.07, "mean of all atoms": 0.04}, "gap_eV": {"r²SCAN+rVV10": 1.24, "HSE06-D3(BJ)": 1.82}, "dipole_e_Å": -0.67}, {"state": "the path's end", "is": "a minimum", "energy_eV": -2.54, "lengths_Å": {"Si49–Cl83": 2.08, "Ge48–Cl84": 2.27, "Cl83–Cl84": 3.13, "Si49–Ge48": 4.29}, "bonded_neighbours_Å": {"Ge48": "Cl84 2.27, Si33 2.36, Si56 2.37, Si36 2.42", "Si49": "Cl73 2.08, Cl83 2.08, Cl81 2.09, Cl82 2.64, Cl84 2.66, Ge41 2.54", "Cl83": "Si49 2.08", "Cl84": "Ge48 2.27, Si49 2.66"}, "loewdin_charges_e": {"Ge48": 0.18, "Si49": 0.88, "Cl83": -0.22, "Cl84": -0.18, "mean of all atoms": 0.04}, "gap_eV": {"r²SCAN+rVV10": 1.59, "HSE06-D3(BJ)": 2.04}, "dipole_e_Å": -0.83, "other_bonds_since_the_reactants": "Si49–Cl84 formed"}]}, "structures": {"about": "Positions in Å of the reacting groups and the atoms that hold them, with the vacuum along +z. The minima and saddles are r²SCAN+rVV10's. The slab is periodic in its plane, so two bonded atoms may be printed a cell apart.", "the path's start": "Si33 0.05 5.41 12.53; Si36 2.80 2.67 12.30; Ge41 4.11 6.95 13.72; Ge48 1.57 4.00 13.86; Si49 2.98 5.50 15.21; Si56 0.56 2.14 15.01; Cl73 1.52 6.08 16.49; Cl81 4.63 5.43 16.53; Cl82 3.46 2.71 16.49; Cl83 -0.43 6.61 20.23; Cl84 -0.16 4.85 19.34", "the saddle": "Si33 0.02 5.42 12.54; Si36 2.78 2.76 12.44; Ge41 4.23 6.86 13.57; Ge48 1.47 4.11 14.07; Si49 3.03 5.80 15.28; Si56 0.50 2.08 15.04; Cl73 2.34 7.61 15.97; Cl81 4.49 5.49 16.73; Cl82 3.53 2.73 16.43; Cl83 0.42 5.31 18.89; Cl84 0.97 4.96 16.95", "the path's end": "Si33 -0.13 5.45 12.25; Si36 2.81 2.78 12.29; Ge41 4.21 6.75 14.13; Ge48 1.14 3.96 13.58; Si49 3.45 6.12 16.47; Si56 0.44 2.14 14.94; Cl73 3.06 8.15 16.72; Cl81 5.31 5.68 17.31; Cl82 3.48 3.55 15.85; Cl83 2.25 5.42 18.02; Cl84 1.23 5.67 15.07"}, "notes_on_the_results": {"doubts": ["The layer is crowded, with a Cl of the reacting atom 2.96 Å from another atom's, and the energies include that strain or its relief."]}, "run_times": ["r²SCAN+rVV10 relaxation, with the learned potential PET-MAD choosing the steps, 9 runs (80 to 84 atoms): 39 to 196 s each on 16 vCPUs (AMD EPYC, Intel Xeon).", "r²SCAN+rVV10 single point, with a search for lower electronic states, 12 runs (80 to 84 atoms): 66 to 133 s each on 16 vCPUs (AMD EPYC, Intel Xeon).", "search for the lowest product with the learned potential PET-MAD and D3(BJ), 2 runs (82 to 84 atoms): 215 to 282 s each on 16 vCPUs (AMD EPYC).", "r²SCAN+rVV10 relaxation of a molecule in the DFT code, with the learned potential PET-MAD choosing the steps (2 atoms): 10 s on 8 vCPUs (AMD EPYC).", "r²SCAN+rVV10 single point of a molecule in the DFT code, with a search for lower electronic states (2 atoms): 13 s on 8 vCPUs (AMD EPYC).", "relaxations with the learned potential PET-MAD and D3(BJ) (82 atoms): 190 s on 8 vCPUs (AMD EPYC).", "search for the step's paths with the learned potential PET-MAD and D3(BJ) (84 atoms): 3,607 s on 16 vCPUs (AMD EPYC).", "starts for a second search with the learned potential PET-MAD and D3(BJ) (84 atoms): 341 s on 8 vCPUs (AMD EPYC).", "searches for saddles and their ends with a learned potential, and not DFT (84 atoms): 40 s on one shared H100.", "r²SCAN+rVV10 search for saddles and their ends in the DFT code, with the learned potential PET-MAD choosing the steps (84 atoms): 529 s on 16 vCPUs (AMD EPYC).", "first guesses at the step's saddles with the learned potential PET-MAD and D3(BJ) (84 atoms): 244 s on 16 vCPUs (AMD EPYC).", "relaxations with a learned potential, and not DFT (84 atoms): 52 s on one shared H100.", "checks of the proposed structures with the learned potential PET-MAD and D3(BJ) (84 atoms): 20 s on 8 vCPUs (AMD EPYC).", "rev-vdW-DF2 single point of a molecule in the DFT code, with a search for lower electronic states (2 atoms): 9 s on 8 vCPUs (AMD EPYC).", "RPBE single point of a molecule in the DFT code, with a search for lower electronic states (2 atoms): 5 s on 8 vCPUs (AMD EPYC).", "HSE06-D3(BJ) single point of a molecule in the DFT code, with a search for lower electronic states (2 atoms): 9 s on 8 vCPUs (AMD EPYC).", "ωB97M-V single point of a molecule in the DFT code, with a search for lower electronic states (2 atoms): 19 s on 8 vCPUs (AMD EPYC).", "rev-vdW-DF2 single point, with a search for lower electronic states (82 atoms): 85 s on 16 vCPUs (AMD EPYC).", "RPBE single point, with a search for lower electronic states (82 atoms): 51 s on 16 vCPUs (AMD EPYC).", "HSE06-D3(BJ) single point, with a search for lower electronic states (82 atoms): 17 s on one H100.", "ωB97M-V single point, with a search for lower electronic states (82 atoms): 40 s on one H200.", "rev-vdW-DF2 single points on 3 structures in the DFT code, with a search for lower electronic states (84 atoms): 177 s on 16 vCPUs (AMD EPYC).", "RPBE single points on 3 structures in the DFT code, with a search for lower electronic states (84 atoms): 134 s on 16 vCPUs (AMD EPYC).", "HSE06-D3(BJ) single points on 3 structures in the DFT code, with a search for lower electronic states (84 atoms): 41 s on one H200.", "ωB97M-V single points on 3 structures in the DFT code, with a search for lower electronic states (84 atoms): 122 s on one H200.", "r²SCAN+rVV10 force constants by finite differences in the DFT code, 4 runs (82 to 84 atoms): 391 to 635 s each on 16 vCPUs (AMD EPYC, Intel Xeon).", "r²SCAN+rVV10 force constants by finite differences in the DFT code (2 atoms): 23 s on 8 vCPUs (AMD EPYC)."]}